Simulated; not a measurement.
{"formula": "Cs2PbZn2S4", "space_group": "C2/m", "property": "effective masses", "method": {"name": "r²SCAN+rVV10 without spin–orbit coupling or phonons, as the bare bands' conductivity masses, averaged over each edge's carriers at 300 K", "program": "The DFT code and BoltzTraP2 26.3.1", "known_error": "Without spin–orbit coupling, masses in compounds of Tl, Pb, Bi, Po or At can be far off, and in our tests on two lead chalcogenides were about four times the measured ones or more."}, "notes": ["A carrier's mass is the harmonic mean over directions.", "The distance to the next band is the least at one k-point, among the states within 0.1 eV of the edge.", "Spin–orbit coupling on its heavy atoms can change the masses markedly.", "Coordinates of k are in the reciprocal axes of the conventional cell.", "The remaining notes are on the crystal's structure and ground state.", "Without spin–orbit coupling, the gap in r²SCAN+rVV10 of a compound of Pb, Bi or Po can be far wider than the real one, as it is in PbTe and Bi₂Te₃.", "With spin–orbit coupling a gap in r²SCAN+rVV10 is usually too narrow, so it needn't be nearer the real one than the gap without."], "structure": {"cell": {"a": 15.822, "b": 4.065, "c": 8.074, "beta": 109.73}, "sites": [["Cs", "4i", 0.131, 0, 0.5333], ["Pb", "2a", 0, 0, 0], ["Zn", "4i", 0.3277, 0, 0.0293], ["S", "4i", 0.2054, 0, 0.1472], ["S", "4i", 0.4677, 0, 0.2342]], "relaxed_in": "r²SCAN+rVV10", "starting_structure": "a calculated one from the Alexandria database"}, "values": {"electron_mass_mₑ": 0.51, "electron_masses_by_direction_mₑ": {"at 9° from a": 0.22, "at 9° from the normal to the ab plane": 1.5, "along b": 1.5}, "electron_density_of_states_mass_mₑ": 0.77, "effective_density_of_conduction_states_at_300_K_per_cm3": 1.7e+19, "conduction_bottom_at": "zone-boundary point k = (0, 0, 0.5)", "distance_to_the_next_conduction_band_eV": 0.81, "hole_mass_mₑ": 1.3, "hole_masses_by_direction_mₑ": {"along b": 0.77, "at 12° from [10−1]": 1.5, "at 26° from [101]": 2.8}, "hole_density_of_states_mass_mₑ": 2.2, "effective_density_of_valence_states_at_300_K_per_cm3": 8.3e+19, "valence_top_at": "near k = (1, 0.18, −0.5)", "distance_to_the_next_valence_band_eV": 0.75}, "ground_state": {"method": "r²SCAN+rVV10", "program": "dft", "energy_above_hull_meV_per_atom": 21, "magnetic_order": "none"}, "run_times": {"this_property": ["r²SCAN+rVV10 single point with band energies, 2 runs (9 atoms, 36 k-points): 4 s (bands at 1 k-point) and 10 s (bands at 58 k-points) on 4 vCPUs (AMD EPYC).", "r²SCAN+rVV10 single point with band energies, 5 runs (9 atoms, 36 k-points): from 7 s (bands at 139 k-points) to 17 s (bands at 261 k-points) on 16 vCPUs (Intel Xeon), summing to 62 s.", "BoltzTraP2, band interpolation and Boltzmann transport (9 atoms, 2 bands, 698 irreducible k-points): 22 s on 4 vCPUs (AMD EPYC).", "Together these used 19 vCPU-minutes."]}}